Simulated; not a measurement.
{"formula": "In2O3", "space_group": "Pbcn", "property": "a calculation that gave no result", "of": {"calculation": "a search for hops in a learned potential", "settings": {"ion": "In", "by": "interstitial"}}, "method": {"name": "a search for hops in a learned potential, for the crystal as relaxed in r²SCAN", "program": "UPET 0.3.1, and the DFT code"}, "notes": ["The remaining notes are on the crystal's structure and ground state.", "The gap of an oxide of Zn, Cd, In or tetravalent Sn in r²SCAN is often half the real one."], "caution": "The crystal's structure or ground state is in some doubt; see the notes after the results.", "structure": {"cell": {"a": 7.974, "b": 5.516, "c": 5.611}, "sites": [["In", "8d", 0.1146, 0.2475, 0.0288], ["O", "4c", 0, 0.9573, 0.25], ["O", "8d", 0.1508, 0.3903, 0.3955]], "relaxed_in": "r²SCAN", "starting_structure": "a calculated one from the Materials Project"}, "ground_state": {"method": "r²SCAN", "program": "dft", "energy_above_hull_meV_per_atom": 39, "magnetic_order": "none"}, "notes_on_the_results": {"notes": ["No barrier is given for interstitial In, since the search in the learned potential failed to reach the saddle of a hop that may decide the barrier, and a second search, in PET-OMat, gave no sound path either. So DFT had no sound path to calculate. The search ran in the learned potential PET-MAD, in a supercell of 80 atoms that repeats every 11.0 Å, with the crystal's lattice held. The interstitial and its saddles were then relaxed again in a cell of 320 atoms (15.7 Å), whose energies are given. The potential has no notion of charge. The interstitial is a pair of In atoms 2.65 Å apart that share one In site. Energies are counted from the interstitial's lowest form. The lowest hops are one in which 3 atoms move together, by 1.17, 1.17 and 0.81 Å, with its saddle at 0.14 eV; one in which 3 atoms move together, by 3.87, 1.17 and 1.17 Å, at 0.90 eV; one in which 3 atoms move, but not in step, by 4.05, 1.51 and 1.17 Å, at 0.91 eV; one in which 3 atoms move together, by 3.28, 1.17 and 1.17 Å, at 0.91 eV; one in which 3 atoms move together, by 2.80, 1.17 and 1.17 Å, at 0.92 eV. Of 24 candidate hops, 14 were followed to a saddle. The search dropped 2 of the 24 beforehand, for lying over about 5 eV halfway or for sliding to another resting place. As the potential relaxes them, without DFT, the hops that it followed to a saddle cross the crystal along c at 0.90 eV, which is at best an upper limit. That figure doesn't count as a value. Halfway along, and roughly relaxed by the potential in the smaller cell, one hop whose saddle wasn't reached lies at 0.96 eV. The search broke down there, so that is no result. Its band had its highest image at 18.00 eV when given up, which is no result either. The search was then repeated with PET-OMat as the potential. As the potential relaxes them, without DFT, the hops that it followed to a saddle cross the crystal in all three directions at 0.87 eV, which is at best an upper limit. That figure doesn't count as a value. Halfway along, and roughly relaxed by the potential in the smaller cell, one hop whose saddle wasn't reached lies at 0.73 eV. The search broke down there, so that is no result. Its band had its highest image at 69.27 eV when given up, which is no result either. Every barrier, place, length and energy here, but the perfect crystal's, comes from structures that the learned potential relaxed and DFT didn't. Fixed settings of the search for hops, unless a run says otherwise: BFGS relaxes the defect's forms to 0.015 eV/Å or for 150 steps, whichever comes first. Each hop is first relaxed halfway along, in up to 5 of the roomiest ways past the atoms in between. Only hops that may bear on a barrier, and a few more, get a band, by one of those ways. Another way gets one only if its middle lies below that band's top, so a lower way can be missed. A band starts with 5 to 9 images between its ends, and has springs of 1 eV/Å² and the improved tangent. FIRE moves it to 0.3 eV/Å or for 25 steps, and then, with its top image climbing and looser limits for the others, to 0.04 eV/Å or for 80 steps. A band that passes a resting place is split there. A top image that hasn't settled is then moved on its own, by BFGS. A hop is given up if its ends relax to other places, if over 0.12 eV/Å is left on its top image, or if an atom jumps over 2.2 Å between images. In a larger cell BFGS relaxes each form and saddle to 0.01 eV/Å or for 110 steps, with a saddle kept from moving along its unstable mode, or along its band if none is found. It counts as lost there if its fastest atom's distance to one of its 4 nearest neighbours changes by over 0.3 Å. Any band still running 120 minutes into the search is stopped, and so is any relaxation at 180 minutes. Fixed settings of the denser bands in PET-MAD: up to 12 hops that still have no saddle, and may decide the easiest path or the barrier that was asked for, get such bands from two starts, and keep the lower. Those have 7 to 35 images between their ends, whatever number the run has set, and springs of 5 eV/Å². FIRE moves them whole for up to 250 steps, and only then do their top images climb, by BFGS. They are given up 220 minutes into the search, and in this potential the search's other two limits on time are 180 minutes longer than usual. Within one search, any second potential only recalculates the energies, with no atom moved, and its figures aren't given here.", "The remaining notes are on the crystal's structure and ground state.", "The crystal lies 39 meV per atom above another structure of this formula, a measured one (COD 2310009) in space group Ia-3."]}, "run_times": {"this_calculation": ["The learned potential PET-MAD, relaxations and nudged elastic bands for an interstitial's hops, then single points of the smaller cell in PET-OMat (81 atoms, at least 14 paths, minima and saddles relaxed again with 321 atoms): 4.1 h on 16 vCPUs (AMD EPYC).", "The learned potential PET-OMat, relaxations and nudged elastic bands for an interstitial's hops, then single points of the smaller cell in PET-MAD (81 atoms, at least 20 paths, minima and saddles relaxed again with 321 atoms): 4.7 h on 16 vCPUs (AMD EPYC).", "Together these used 140 vCPU-hours."]}}